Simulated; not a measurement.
{"formula": "Pt(NH3)2(OH)2Cl2", "space_group": "P2_1/m", "property": "refractive index and optical absorption", "method": {"name": "r²SCAN+rVV10 by independent particles, moved to HSE06's gap, without excitons, local fields, phonons or spin–orbit coupling", "program": "dft", "known_error": "In our tests on three crystals of molecules or rare-gas atoms the refractive index was 6 to 9% too high, partly because their relaxed cells are denser than the measured ones."}, "notes": ["If p, d or f levels of Pt form a band edge, spin–orbit coupling mixes them, which can brighten a weak or forbidden transition, though not one that parity forbids, and can shrink the spread between polarisations.", "If this gap lies between the filled and the empty d levels of Pt, excitations within that shell can absorb light far below it.", "The onsets rest on HSE06's gap, which is too narrow in such crystals, and leave out excitons, which lower a real edge and so take back much of that error, or reverse it. In our two tests, that gap lay 0.3 and 0.4 eV above the measured edge of absorption.", "Coordinates of k are in the reciprocal axes of the conventional cell.", "The remaining notes are on the crystal's structure and ground state.", "In a crystal of molecules, the gap in r²SCAN+rVV10 was typically 35 to 45% narrower than by G₀W₀ in our tests."], "structure": {"cell": {"a": 6.379, "b": 7.395, "c": 6.565, "beta": 89.34}, "sites": [["N", "4f", 0.2018, 0.0259, 0.2636], ["H", "2e", 0.1818, 0.25, 0.7018], ["H", "2e", 0.8295, 0.25, 0.1045], ["H", "4f", 0.1123, 0.0739, 0.1459], ["H", "4f", 0.146, 0.0817, 0.3981], ["H", "4f", 0.3515, 0.0712, 0.2423], ["Pt", "2e", 0.7961, 0.25, 0.7333], ["O", "2e", 0.0763, 0.25, 0.5958], ["O", "2e", 0.9404, 0.25, 0.0013], ["Cl", "2e", 0.4694, 0.25, 0.8966], ["Cl", "2e", 0.6483, 0.25, 0.4088]], "relaxed_in": "r²SCAN+rVV10", "starting_structure": "a calculated one from the Open Quantum Materials Database"}, "values": {"refractive_index_at_long_wavelengths": 1.84, "electronic_permittivity": 3.37, "refractive_index_at_589_nm": 1.88, "refractive_index_at_589_nm_by_polarisation": {"along b": 1.76, "at 15° from a": 1.9, "at 14° from c": 1.95}, "birefringence_at_long_wavelengths": 0.166, "birefringence_at_589_nm": 0.188, "abbe_number": 29, "onset_of_direct_absorption_at_1_per_μm_eV": 4.39, "onset_above_band_gap_eV": 0.27, "onset_of_direct_absorption_at_10_per_μm_eV": 4.88, "direct_absorption_at_589_nm_per_μm": 0, "efficiency_of_an_ideal_solar_cell_0.5_μm_thick_by_direct_absorption_percent": 0.0}, "ground_state": {"method": "r²SCAN+rVV10", "program": "dft", "energy_above_hull_meV_per_atom": 73, "magnetic_order": "none"}, "notes_on_the_results": {"notes": ["Every transition is moved up by 1.31 eV, which makes the least direct gap 4.19 eV, as in HSE06. The band gap in HSE06 is 4.12 eV, and without phonons nothing is absorbed between the two.", "The transition across r²SCAN+rVV10's least direct gap, at a point near k = (0.43, 0, 0.38), is forbidden or nearly so: its Kane energy 2|p|²/m is under 0.01 eV. The first transition at that point whose mean Kane energy is 1 eV or more lies 1.93 eV higher.", "Some polarisation reaches 1 per μm at 4.30 eV, and at 4.52 eV all of them do, a spread of 0.22 eV. The first polarisation lies along b and the last at 34° from c, 90° apart.", "Up to 11 eV, the mean ε₂, smoothed by 0.1 eV, has 5 peaks, of which the lowest in energy and the most prominent are 1.1 at 5.0 eV, 7.1 at 6.5 eV, 4.1 at 7.3 eV and 2.4 at 8.9 eV.", "Spin–orbit coupling, which is left out, narrows the band gap by 0.06 eV, but hardly changes the least direct one."]}, "run_times": {"this_property": ["HSE06 single point with band energies (30 atoms, 36 k-points, bands at 8 k-points): 18 s on 16 vCPUs (AMD EPYC).", "r²SCAN+rVV10 single point with independent-particle optics (30 atoms, 54 k-points, 147 bands, k·p interpolation between the k-points): 24 s on 16 vCPUs (AMD EPYC).", "r²SCAN+rVV10 single point with independent-particle optics (30 atoms, 54 k-points, 1 k-point for the optics, 53 empty bands): 15 s on 16 vCPUs (AMD EPYC).", "Together these used 15 vCPU-minutes."]}}